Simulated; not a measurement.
{"material": "HfSi on c-BN(001)", "family": "contacts to nitride semiconductors", "design": {"semiconductor": "c-BN", "face": "(001)", "contact": "HfSi"}, "name": "HfSi on c-BN(001)", "semiconductor": "c-BN", "semiconductor_face": "(001)", "contact": "HfSi", "contact_structure": "FeB type", "contact_space_group": "Pnma", "spin": "none, so any magnetic order is left out", "terminating_element": null, "segregated_element": null, "method": "Periodic cells of alternating semiconductor and contact, each with two interfaces and its own orientation of the contact, which takes the strain. The learned potential PET-MAD chose each cell's endings and arrangement. Our DFT code then relaxed all but the semiconductor's middle in r²SCAN (PAW, 480 eV). A barrier joins r²SCAN's Fermi level to the bulk's HSE06 band edges through the electrostatic potential in that middle, with spin–orbit coupling in the valence edge. It and the interface energy are means of the cell's two interfaces. The interface energy is against the bulk semiconductor and the strained contact, whose strain energy is the learned potential's, at the chemical potentials given, which are in the middle of any range that is left free, and against the pure element for any added atoms. That with no reservoir has each cell at the potentials that favour it least, of those that the two crystals allow. A relaxation has settled once its forces are under 0.12 eV/Å and the next step promises under 0.03 eV, or once they are under 0.35 eV/Å and two steps have gained under 0.03 eV.", "check_against_measurements": {"summary": "This method failed its comparison with measurements on such contacts. Against published electron barriers of 13 contacts on GaN and AlN, it was 1.16 eV off (root mean square), though studies of n-type and p-type layers differ by more than that among themselves. Within one study, the difference between two contacts was 1.00 eV off, which is worse than the 0.42 eV of predicting none. AlGaN₂, BN, most compounds and interface energies are unchecked. That comparison came before the search was made to favour stoichiometric faces, and a rerun of most of its cases was still worse than predicting none. The calculated gaps of GaN and AlN are 3.15 and 5.61 eV, against a measured 3.43 (Liu et al., MRS Proceedings) and 6.02 (Physical Review B 82, 075208, 2010). So these values are this method's, and aren't known to be a real contact's.", "properties": {}}, "notes": ["with one cell, the barrier is that of the arrangement found, and another search could give a different one", "every interface is clean and at 0 K; the search lets the outer 3 to 4 Å of each crystal mix, which for a reactive metal can take up most or all of the contact, as that may be only 11 Å thick", "the search is short and can miss the lowest arrangement, and the barriers have no image lowering or band bending", "the k-mesh is shifted to leave out the zone's centre, so states at a band's very edge aren't sampled; a negative barrier means that the Fermi level lies in the band, and its size is rough", "VASP supplied the band edges' small steps from the k-mesh to the true extrema, and the spin–orbit shift", "in choosing the cells, any more or less N than a stoichiometric face has was priced at whichever end of the semiconductor's range of chemical potentials favours it least"], "caution": "Some of these results are doubtful; see the notes after them.", "electron_barrier_eV": 3.39, "hole_barrier_eV": 2.39, "hse06_band_gap_eV": 5.78, "interface_energy_J_per_m2": 2.49, "interface_energy_with_no_reservoir_J_per_m2": 4.27, "values_are": "means over the cells", "cells_without_a_result": 0, "barrier_standard_error_eV": 0.28, "barrier_standard_error_is": "from the difference between a cell's two interfaces", "chemical_potentials_against_the_elements_eV": {"B": -1.32, "N": -1.32, "Hf": -0.86, "Si": -0.86}, "cells": [{"contact_face": "(100)", "contact_strains_percent": [1.6, -2.2], "area_angstrom2": 39.2, "formula": "B53Hf16N57Si12", "electron_barrier_eV": 3.39, "hole_barrier_eV": 2.39, "interface_energy_J_per_m2": 2.49, "rough_electron_barriers_at_the_semiconductors_upper_and_lower_faces_from_the_field_in_its_middle_eV": [3.11, 3.68], "k_mesh": [6, 4, 1], "largest_force_eV_per_angstrom": 0.299, "relaxation_settled": true, "thickest_mixed_layer_angstrom": 0.0, "contact_atoms": 28, "contact_atoms_over_3.6_angstrom_from_the_semiconductors": 15, "structure_from_the_learned_potential": {"lattice_angstrom": [[5.11, 0.0, 0.0], [0.0, 7.665, 0.0], [-2.386, -2.413, 29.478]], "species": ["Si", "Si", "Si", "Si", "Hf", "Hf", "Hf", "N", "N", "N", "N", "Hf", "B", "B", "B", "B", "B", "N", "N", "N", "N", "N", "N", "B", "B", "B", "B", "B", "B", "N", "N", "N", "N", "N", "N", "B", "B", "B", "B", "B", "B", "N", "N", "N", "N", "N", "N", "B", "B", "B", "B", "B", "B", "N", "N", "N", "N", "N", "N", "B", "B", "B", "B", "B", "B", "N", "N", "N", "N", "N", "N", "B", "B", "B", "B", "B", "B", "N", "N", "N", "N", "N", "N", "B", "B", "B", "B", "B", "B", "N", "N", "N", "N", "N", "N", "B", "B", "B", "B", "B", "B", "N", "N", "N", "N", "N", "N", "B", "B", "B", "B", "B", "B", "N", "N", "N", "N", "N", "Hf", "Hf", "Hf", "Hf", "Si", "Si", "Si", "Si", "Hf", "Hf", "Hf", "Hf", "Si", "Si", "Si", "Si", "Hf", "Hf", "Hf", "Hf"], "cartesian_positions_angstrom": [[3.664, 1.273, -11.473], [3.752, 5.104, -11.491], [0.072, 6.936, -11.022], [0.072, 3.264, -11.026], [2.562, 6.87, -9.796], [2.563, 3.348, -9.79], [0.005, 1.269, -9.226], [3.824, 2.701, -8.128], [3.822, 7.509, -8.123], [1.265, 2.735, -8.13], [1.259, 7.476, -8.127], [0.219, 5.116, -8.093], [2.552, 2.591, -7.244], [2.545, 7.624, -7.243], [5.098, 2.639, -7.207], [5.092, 7.581, -7.201], [2.352, 5.112, -7.092], [2.548, 1.275, -6.362], [-0.001, 1.276, -6.343], [2.563, 6.371, -6.297], [2.566, 3.85, -6.299], [5.111, 6.403, -6.286], [0.003, 3.817, -6.288], [1.281, 1.279, -5.43], [3.826, 1.275, -5.431], [3.848, 6.37, -5.406], [3.853, 3.847, -5.406], [1.254, 6.389, -5.392], [1.258, 3.839, -5.393], [3.829, 7.667, -4.519], [3.833, 2.549, -4.518], [1.281, 2.551, -4.516], [1.279, 0.009, -4.513], [1.27, 5.113, -4.499], [3.834, 5.107, -4.498], [2.555, 0.002, -3.613], [2.556, 2.553, -3.612], [2.554, 5.11, -3.599], [5.108, 0.002, -3.614], [5.114, 2.554, -3.611], [5.107, 5.109, -3.596], [2.555, 1.278, -2.71], [2.555, 3.832, -2.71], [2.555, 6.387, -2.71], [5.11, 1.278, -2.71], [5.11, 3.832, -2.71], [5.11, 6.387, -2.71], [3.832, 6.387, -1.807], [3.832, 1.278, -1.807], [3.832, 3.832, -1.807], [1.278, 6.387, -1.807], [1.278, 1.278, -1.807], [1.278, 3.832, -1.807], [3.832, 7.665, -0.903], [3.832, 2.555, -0.903], [3.832, 5.11, -0.903], [1.278, 7.665, -0.903], [1.278, 2.555, -0.903], [1.278, 5.11, -0.903], [0.0, 5.11, 0.0], [0.0, 0.0, 0.0], [0.0, 2.555, 0.0], [2.555, 5.11, 0.0], [2.555, 0.0, 0.0], [2.555, 2.555, 0.0], [0.0, 6.387, 0.903], [0.0, 1.278, 0.903], [0.0, 3.832, 0.903], [2.555, 6.387, 0.903], [2.555, 1.278, 0.903], [2.555, 3.832, 0.903], [1.278, 3.832, 1.807], [1.278, 6.387, 1.807], [1.278, 1.278, 1.807], [3.832, 3.832, 1.807], [3.832, 6.387, 1.807], [3.832, 1.278, 1.807], [1.278, 5.11, 2.71], [1.278, 7.665, 2.71], [1.278, 2.555, 2.71], [3.832, 5.11, 2.71], [3.832, 7.665, 2.71], [3.832, 2.555, 2.71], [2.552, 2.557, 3.601], [2.553, 5.111, 3.6], [2.553, 0.002, 3.6], [0.004, 2.554, 3.612], [0.003, 5.109, 3.605], [0.003, 0.006, 3.605], [2.549, 1.274, 4.506], [0.005, 6.394, 4.504], [2.551, 6.391, 4.508], [2.556, 3.838, 4.506], [0.002, 3.834, 4.515], [5.111, 1.272, 4.523], [3.841, 6.385, 5.385], [3.834, 3.832, 5.394], [1.272, 6.376, 5.4], [1.283, 3.843, 5.398], [1.284, 1.269, 5.413], [3.82, 1.281, 5.407], [3.824, 2.551, 6.296], [3.845, 5.13, 6.299], [1.286, 2.546, 6.306], [1.292, 5.12, 6.311], [3.811, 7.661, 6.326], [1.266, -0.006, 6.334], [2.562, 7.472, 7.142], [2.556, 2.678, 7.15], [2.615, 5.103, 7.208], [0.009, 2.573, 7.22], [5.088, 5.119, 7.238], [5.045, 0.008, 7.268], [-0.003, 3.834, 8.07], [2.624, 3.811, 8.08], [5.049, 1.337, 8.105], [2.598, 6.399, 8.207], [0.016, 6.407, 8.21], [1.421, 0.426, 9.2], [1.327, 4.887, 9.278], [3.933, 2.753, 9.549], [3.939, 6.518, 10.074], [1.352, 2.656, 10.932], [1.318, 6.541, 11.306], [2.84, 0.822, 11.541], [2.819, 4.565, 11.566], [0.153, 0.847, 12.556], [0.153, 4.53, 12.54], [2.736, 6.525, 13.575], [2.708, 2.682, 13.536], [0.219, 6.519, 14.474], [0.22, 2.692, 14.496], [3.932, 0.769, 15.062], [3.929, 4.609, 15.055], [1.428, 0.773, 16.004], [1.428, 4.608, 16.006], [3.958, 6.52, 17.013], [4.021, 2.692, 16.949]]}, "structure_relaxed_in_r2scan": {"lattice_angstrom": [[5.11, 0.0, 0.0], [0.0, 7.665, 0.0], [-2.376, -2.432, 29.483]], "species": ["Si", "Si", "Si", "Si", "Hf", "Hf", "Hf", "N", "N", "N", "N", "Hf", "B", "B", "B", "B", "B", "N", "N", "N", "N", "N", "N", "B", "B", "B", "B", "B", "B", "N", "N", "N", "N", "N", "N", "B", "B", "B", "B", "B", "B", "N", "N", "N", "N", "N", "N", "B", "B", "B", "B", "B", "B", "N", "N", "N", "N", "N", "N", "B", "B", "B", "B", "B", "B", "N", "N", "N", "N", "N", "N", "B", "B", "B", "B", "B", "B", "N", "N", "N", "N", "N", "N", "B", "B", "B", "B", "B", "B", "N", "N", "N", "N", "N", "N", "B", "B", "B", "B", "B", "B", "N", "N", "N", "N", "N", "N", "B", "B", "B", "B", "B", "B", "N", "N", "N", "N", "N", "Hf", "Hf", "Hf", "Hf", "Si", "Si", "Si", "Si", "Hf", "Hf", "Hf", "Hf", "Si", "Si", "Si", "Si", "Hf", "Hf", "Hf", "Hf"], "cartesian_positions_angstrom": [[3.656, 1.275, -11.492], [3.706, 5.108, -11.534], [0.077, 6.938, -11.027], [0.076, 3.272, -11.032], [2.618, 6.888, -9.815], [2.618, 3.329, -9.813], [0.023, 1.276, -9.199], [3.834, 2.73, -8.131], [3.834, 7.49, -8.13], [1.272, 2.742, -8.144], [1.272, 7.477, -8.144], [0.2, 5.112, -8.108], [2.552, 2.601, -7.255], [2.551, 7.618, -7.255], [5.102, 2.646, -7.194], [5.103, 7.575, -7.194], [2.306, 5.11, -7.082], [2.558, 1.277, -6.38], [-0.0, 1.278, -6.364], [2.565, 6.367, -6.305], [2.565, 3.852, -6.304], [5.111, 6.4, -6.285], [0.002, 3.822, -6.285], [1.29, 1.277, -5.456], [3.826, 1.279, -5.447], [3.848, 6.364, -5.414], [3.849, 3.855, -5.414], [1.253, 6.385, -5.401], [1.254, 3.836, -5.4], [3.833, 7.665, -4.53], [3.835, 2.556, -4.526], [1.283, 2.545, -4.524], [1.282, 0.009, -4.524], [1.27, 5.111, -4.503], [3.826, 5.109, -4.494], [2.559, 0.005, -3.621], [2.559, 2.55, -3.619], [2.545, 5.11, -3.6], [5.11, 0.004, -3.621], [5.113, 2.551, -3.618], [5.106, 5.11, -3.601], [2.555, 1.278, -2.71], [2.555, 3.832, -2.71], [2.555, 6.387, -2.71], [5.11, 1.278, -2.71], [5.11, 3.832, -2.71], [5.11, 6.387, -2.71], [3.832, 6.387, -1.807], [3.832, 1.278, -1.807], [3.832, 3.832, -1.807], [1.278, 6.387, -1.807], [1.278, 1.278, -1.807], [1.278, 3.832, -1.807], [3.832, 7.665, -0.903], [3.832, 2.555, -0.903], [3.832, 5.11, -0.903], [1.278, 7.665, -0.903], [1.278, 2.555, -0.903], [1.278, 5.11, -0.903], [0.0, 5.11, 0.0], [0.0, 0.0, 0.0], [0.0, 2.555, 0.0], [2.555, 5.11, 0.0], [2.555, 0.0, 0.0], [2.555, 2.555, 0.0], [0.0, 6.387, 0.903], [0.0, 1.278, 0.903], [0.0, 3.832, 0.903], [2.555, 6.387, 0.903], [2.555, 1.278, 0.903], [2.555, 3.832, 0.903], [1.278, 3.832, 1.807], [1.278, 6.387, 1.807], [1.278, 1.278, 1.807], [3.832, 3.832, 1.807], [3.832, 6.387, 1.807], [3.832, 1.278, 1.807], [1.278, 5.11, 2.71], [1.278, 7.665, 2.71], [1.278, 2.555, 2.71], [3.832, 5.11, 2.71], [3.832, 7.665, 2.71], [3.832, 2.555, 2.71], [2.555, 2.553, 3.612], [2.553, 5.112, 3.608], [2.552, -0.001, 3.609], [0.001, 2.554, 3.615], [0.002, 5.115, 3.612], [0.002, 0.002, 3.612], [2.555, 1.271, 4.514], [-0.0, 6.393, 4.516], [2.55, 6.389, 4.517], [2.556, 3.838, 4.512], [0.01, 3.837, 4.511], [5.104, 1.274, 4.519], [3.836, 6.386, 5.404], [3.842, 3.834, 5.401], [1.269, 6.379, 5.429], [1.282, 3.836, 5.421], [1.275, 1.266, 5.424], [3.826, 1.284, 5.424], [3.829, 2.555, 6.297], [3.845, 5.131, 6.303], [1.285, 2.538, 6.317], [1.29, 5.114, 6.331], [3.809, 7.661, 6.328], [1.261, -0.003, 6.342], [2.562, 7.548, 7.161], [2.548, 2.628, 7.165], [2.625, 5.097, 7.218], [0.013, 2.564, 7.231], [5.078, 5.118, 7.245], [5.038, 0.004, 7.279], [-0.012, 3.828, 8.09], [2.607, 3.792, 8.07], [5.034, 1.327, 8.129], [2.58, 6.437, 8.209], [0.019, 6.401, 8.213], [1.408, 0.423, 9.223], [1.316, 4.86, 9.268], [3.893, 2.724, 9.514], [3.913, 6.508, 10.04], [1.391, 2.636, 10.956], [1.368, 6.518, 11.307], [2.89, 0.792, 11.542], [2.856, 4.557, 11.542], [0.218, 0.825, 12.588], [0.194, 4.529, 12.564], [2.768, 6.498, 13.564], [2.739, 2.67, 13.512], [0.253, 6.507, 14.48], [0.242, 2.678, 14.502], [3.935, 0.756, 15.041], [3.934, 4.582, 15.038], [1.436, 0.758, 16.008], [1.436, 4.595, 16.007], [3.961, 6.504, 16.964], [4.0, 2.671, 16.902]]}}], "notes_on_the_results": {"notes": ["in cell 1 the two interfaces together hold much more N than the semiconductor's formula gives, as the search could add and remove atoms; a real contact with less N to draw on could have another barrier", "the search could add or remove atoms at the chemical potentials given, as if from a reservoir, and the interface energy includes what that gained; had the two crystals been their only source, with pure elements left over, the same cells would give 4.27 J/m², or less if those elements reacted in turn"]}, "run_times": ["structure search with the learned potential PET-MAD, 2 runs (138 to 140 atoms): 891 to 913 s each on 16 vCPUs (AMD EPYC).", "r²SCAN relaxation in our DFT code (138 atoms): 254 s on 16 vCPUs (AMD EPYC).", "r²SCAN single point in our DFT code (138 atoms): 509 s on 16 vCPUs (AMD EPYC)."]}